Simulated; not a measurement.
{"series": "N replaced by 3 X (4.9 per nm², or 1/2 for each (1×1) cell of the unreconstructed face), on bare HfN(100)", "what_changes": "the halogen X", "about": "These values are gathered from the members' own records, and the series may have further members that aren't given here. A pair of members is compared in the methods that have both. The methods disagree on it if two put it in opposite orders, each by more than any stated margin, and it's otherwise too close to tell if one is within that margin. Signs are counted likewise. A percentage is null where the mean size is within the margin. Agreement between methods doesn't show that they're right.", "quantities": [{"quantity": "the mean energy of N(surface) + 3 HX(g) → 3 X(surface) + NH₃(g), in eV", "methods_and_checks": ["r²SCAN+rVV10, on the lowest structures that a search on learned potentials and DFT's relaxations found. A mean or a change counts from the starting surface. RPBE and rev-vdW-DF2 are single points on the r²SCAN+rVV10 structures and lattice, and of those only rev-vdW-DF2 has dispersion. The cell keeps the untreated lattice, so a modified layer can be strained. Energies have no zero-point, thermal or spin–orbit terms, and none is a barrier. These values haven't been checked against measurements."], "members": [{"member": "F", "note": "Back bonds broken in the cell, besides those of the atoms that were exchanged: 2. Added atoms that lie beneath a neighbour: 2. Atoms other than H, N, O, S and halogens that lie over 1.2 Å from the starting places that they best match: 2 Hf (up to 1.9 Å; 2 lifted by over 1.5 Å, and at most 1.8). Its own record lists a doubt.", "r²SCAN+rVV10": -4.28, "RPBE": -3.24, "rev-vdW-DF2": -3.62}, {"member": "Cl", "note": "Back bonds broken in the cell, besides those of the atoms that were exchanged: 2. Added atoms that lie beneath a neighbour: 0. Atoms other than H, N, O, S and halogens that lie over 1.2 Å from the starting places that they best match: 2 Hf (up to 3.2 Å; 2 lifted by over 1.5 Å, and at most 2.4).", "r²SCAN+rVV10": -3.25, "RPBE": -1.64, "rev-vdW-DF2": -2.79}], "agreement": {"margin": 0.03, "all methods": {"on_each_member's_sign": {"agree": 2, "disagree": 0}, "on_each_pair's_order": {"agree": 1, "disagree": 0}}, "RPBE against r²SCAN+rVV10": {"on_each_member's_sign": {"agree": 2, "disagree": 0}, "on_each_pair's_order": {"agree": 1, "disagree": 0}, "mean_difference": 1.33, "mean_absolute_difference_as_percent_of_the_mean_size": 35.2, "mean_absolute_difference_in_changes_between_members_as_percent_of_their_mean_size": 55.3}, "rev-vdW-DF2 against r²SCAN+rVV10": {"on_each_member's_sign": {"agree": 2, "disagree": 0}, "on_each_pair's_order": {"agree": 1, "disagree": 0}, "mean_difference": 0.56, "mean_absolute_difference_as_percent_of_the_mean_size": 14.9, "mean_absolute_difference_in_changes_between_members_as_percent_of_their_mean_size": 19.4}}}, {"quantity": "the change of the work function, in eV", "methods_and_checks": ["r²SCAN+rVV10, on the lowest structures that a search on learned potentials and DFT's relaxations found. A mean or a change counts from the starting surface. RPBE and rev-vdW-DF2 are single points on the r²SCAN+rVV10 structures and lattice, and of those only rev-vdW-DF2 has dispersion. The cell keeps the untreated lattice, so a modified layer can be strained. Energies have no zero-point, thermal or spin–orbit terms, and none is a barrier. These values haven't been checked against measurements. A rebuilt layer's shift of levels depends on the structure that its search ended in, which all the methods share. In 76 such layers a second search moved it by a mean 22% (0.24 eV) in r²SCAN+rVV10, and by up to 2 eV, with a change of sign. It moved 78 plain overlayers' shifts by a mean 4%, and seven of those by 0.05 to 0.5 eV."], "members": [{"member": "F", "note": "Its own record lists a doubt.", "r²SCAN+rVV10": 2.45, "RPBE": 2.48, "rev-vdW-DF2": 2.27}, {"member": "Cl", "r²SCAN+rVV10": 2.03, "RPBE": 2.12, "rev-vdW-DF2": 1.84}], "agreement": {"margin": 0.03, "all methods": {"on_each_member's_sign": {"agree": 2, "disagree": 0}, "on_each_pair's_order": {"agree": 1, "disagree": 0}}, "RPBE against r²SCAN+rVV10": {"on_each_member's_sign": {"agree": 2, "disagree": 0}, "on_each_pair's_order": {"agree": 1, "disagree": 0}, "mean_difference": 0.06, "mean_absolute_difference_as_percent_of_the_mean_size": 2.7, "mean_absolute_difference_in_changes_between_members_as_percent_of_their_mean_size": 14.3}, "rev-vdW-DF2 against r²SCAN+rVV10": {"on_each_member's_sign": {"agree": 2, "disagree": 0}, "on_each_pair's_order": {"agree": 1, "disagree": 0}, "mean_difference": -0.185, "mean_absolute_difference_as_percent_of_the_mean_size": 8.3, "mean_absolute_difference_in_changes_between_members_as_percent_of_their_mean_size": 2.4}}}, {"quantity": "the energy to take off HfX(g), in eV", "methods_and_checks": ["r²SCAN+rVV10. Each value is one local removal from the lowest structure that a search found, with ligands from within 5 Å. What stays behind was only relaxed, so a value is an upper bound, and can jump by several eV between members with the atom that was within reach and how well its hole heals. All the methods share those structures, so their agreement doesn't make such a jump a trend in etching. None has been checked against a measurement. RPBE and rev-vdW-DF2 are single points on the r²SCAN+rVV10 structures and lattice, and of those only rev-vdW-DF2 has dispersion. The cell keeps the untreated lattice, so a modified layer can be strained. Energies have no zero-point, thermal or spin–orbit terms, and none is a barrier."], "members": [{"member": "F", "note": "Bonds cut: 1 Hf–N and 5 Hf–F. It had 1 of its 1 ligand already. Its own record lists a doubt.", "r²SCAN+rVV10": 6.23, "RPBE": 4.55, "rev-vdW-DF2": 5.89}, {"member": "Cl", "note": "Bonds cut: 1 Hf–N and 3 Hf–Cl. It had 1 of its 1 ligand already. Its own record lists a doubt.", "r²SCAN+rVV10": 6.08, "RPBE": 3.95, "rev-vdW-DF2": 5.89}], "agreement": {"margin": 0.03, "all methods": {"on_each_member's_sign": {"agree": 2, "disagree": 0}, "on_each_pair's_order": {"agree": 0, "disagree": 0, "too_close_to_tell": 1}}, "RPBE against r²SCAN+rVV10": {"on_each_member's_sign": {"agree": 2, "disagree": 0}, "on_each_pair's_order": {"agree": 1, "disagree": 0}, "mean_difference": -1.91, "mean_absolute_difference_as_percent_of_the_mean_size": 31.0, "mean_absolute_difference_in_changes_between_members_as_percent_of_their_mean_size": 300.0}, "rev-vdW-DF2 against r²SCAN+rVV10": {"on_each_member's_sign": {"agree": 2, "disagree": 0}, "on_each_pair's_order": {"agree": 0, "disagree": 0, "too_close_to_tell": 1}, "mean_difference": -0.265, "mean_absolute_difference_as_percent_of_the_mean_size": 4.3, "mean_absolute_difference_in_changes_between_members_as_percent_of_their_mean_size": 100.0}}}, {"quantity": "the energy to take off HfX₄(g), in eV", "methods_and_checks": ["r²SCAN+rVV10. Each value is one local removal from the lowest structure that a search found, with ligands from within 5 Å. What stays behind was only relaxed, so a value is an upper bound, and can jump by several eV between members with the atom that was within reach and how well its hole heals. All the methods share those structures, so their agreement doesn't make such a jump a trend in etching. None has been checked against a measurement. RPBE and rev-vdW-DF2 are single points on the r²SCAN+rVV10 structures and lattice, and of those only rev-vdW-DF2 has dispersion. The cell keeps the untreated lattice, so a modified layer can be strained. Energies have no zero-point, thermal or spin–orbit terms, and none is a barrier."], "members": [{"member": "F", "note": "Bonds cut: 2 Hf–N and 7 Hf–F. It had 3 of its 4 ligands, but by the net change it left 1 of those behind, and took 2 from other atoms. Its own record lists a doubt.", "r²SCAN+rVV10": 2.95, "RPBE": -0.25, "rev-vdW-DF2": 2.2}, {"member": "Cl", "note": "Bonds cut: 1 Hf–N and 3 Hf–Cl. It had 4 of its 4 ligands already. With the rest in its lowest known form it would be 1.26 eV in r²SCAN+rVV10, by a run with a doubt.", "r²SCAN+rVV10": 2.35, "RPBE": -0.73, "rev-vdW-DF2": 1.94}], "agreement": {"margin": 0.03, "all methods": {"on_each_member's_sign": {"agree": 0, "disagree": 2}, "on_each_pair's_order": {"agree": 1, "disagree": 0}}, "RPBE against r²SCAN+rVV10": {"on_each_member's_sign": {"agree": 0, "disagree": 2}, "on_each_pair's_order": {"agree": 1, "disagree": 0}, "mean_difference": -3.14, "mean_absolute_difference_as_percent_of_the_mean_size": 118.5, "mean_absolute_difference_in_changes_between_members_as_percent_of_their_mean_size": 20.0}, "rev-vdW-DF2 against r²SCAN+rVV10": {"on_each_member's_sign": {"agree": 2, "disagree": 0}, "on_each_pair's_order": {"agree": 1, "disagree": 0}, "mean_difference": -0.58, "mean_absolute_difference_as_percent_of_the_mean_size": 21.9, "mean_absolute_difference_in_changes_between_members_as_percent_of_their_mean_size": 56.7}}}]}